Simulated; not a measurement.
{"formula": "Ag2Au4Sn", "space_group": "Cmmm", "property": "Mössbauer parameters", "of": {"nucleus": "197Au"}, "method": {"name": "r²SCAN", "program": "dft", "known_error": "Those of linear gold(I) were 11 to 38% too small, and those of square-planar gold(III) up to 1.9 mm/s off, most of all where the measured one is near zero."}, "notes": ["Spin–orbit coupling is left out, which can move the gradients at and beside Au and Sn. In our tests it moved some heavy elements' by next to nothing, and Bi's in Bi₂Se₃ by over half.", "Where the asymmetry is near 1, the signs and Vzz's axis say little."], "values": {"sites": {"Au1": {"isomer_shift_mm_per_s": null, "quadrupole_splitting_mm_per_s": 1.58, "Vzz_1e21_V_per_m2": 13.3, "asymmetry": 0.85, "Vzz_axis": "at 86° to its shortest bond (to Au)"}, "Au2": {"isomer_shift_mm_per_s": null, "quadrupole_splitting_mm_per_s": 1.83, "Vzz_1e21_V_per_m2": 15.3, "asymmetry": 0.91, "Vzz_axis": "along c"}}}, "structure": {"cell": {"a": 5.677, "b": 9.894, "c": 4.981}, "sites": [["Ag", "4i", 0, 0.2466, 0], ["Au", "4f", 0.25, 0.25, 0.5], ["Au", "4g", 0.2446, 0, 0], ["Sn", "2c", 0.5, 0, 0.5]], "relaxed_in": "r²SCAN", "starting_structure": "a calculated one from the Alexandria database"}, "ground_state": {"method": "r²SCAN", "program": "dft", "energy_above_hull_meV_per_atom": 112, "magnetic_order": "none"}, "notes_on_the_results": {"notes": ["The parameters are for atoms at rest. Velocities are for the γ ray of 77.3 keV. The splitting has the sign of eQVzz, for the ground level's tabulated quadrupole moment Q of +547 mb (Stone, IAEA, INDC(NDS)-0833, 2021). A site's number counts its element's sites in the structure's order.", "At Au1 the isomer shift comes out as +1.78 mm/s.", "At Au2 the isomer shift comes out as +1.96 mm/s.", "By Löwdin's projections in the DFT code, Au1's d orbitals hold 9.75 electrons, and dxy + dx²−y² − (dxz + dyz)/2 − dz² is +0.02, with z along the axis of Vzz; Au2's d orbitals hold 9.75 electrons, and dxy + dx²−y² − (dxz + dyz)/2 − dz² is +0.02, with z along the axis of Vzz. These counts move charge from anions to cations, so they compare only between sites with like neighbours, and to about 0.03 electron. A positive imbalance makes Vzz more positive, but uneven p orbitals, which aren't counted, often outweigh it.", "The isomer shift is against a source in Pt, from the density at the nucleus by a straight line that is fitted to the measured shifts of 12 sites. It misses those by nearly a fifth of their range, so the shift isn't given as a value."]}, "run_times": {"this_property": ["r²SCAN single point with electric field gradients (7 atoms, 2,880 k-points): 2.8 min on 4 vCPUs (Intel Xeon).", "r²SCAN single point with electric field gradients on a coarser k-mesh as a check (7 atoms, 1,344 k-points): 58 s on 4 vCPUs (Intel Xeon).", "r²SCAN single point (7 atoms, 672 k-points): 38 s on 4 vCPUs (Intel Xeon).", "Together these used 18 vCPU-minutes."]}}